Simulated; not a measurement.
{"formula": "La4AlSn8", "space_group": "Pmm2", "property": "relaxed structure and formation energy", "method": {"name": "r²SCAN", "program": "dft", "known_error": "On alloys and other crystals with few anions or none in our tests, it missed measured formation enthalpies by 0.05 eV per atom and volumes by 1.5% on average. Its competing phases and elements may have used any of our builds. Put on one zero, their energies agreed within 0.13 meV per atom in nine of ten, but about one magnetic run in fifty ended in another state."}, "notes": ["A learned potential took the relaxation's first steps, and DFT finished it. No distortion of lower symmetry was looked for, except any that an order of spins or orbitals brings, so the crystal may be unstable against one.", "The values with spin–orbit coupling rest on a further run, with no atom moved. All the others leave it out.", "The hull is built from a list of measured and predicted phases of these elements, in the same method. Most of those were relaxed by a learned potential and then loosely by DFT, which in a few left the potential's cell as it was.", "The states at the Fermi level are averaged over about 0.1 eV.", "A label such as La1 counts that element's sites, in the structure's order.", "The formation energy is relative to double hcp La, fcc Al and grey Sn.", "Our list of phases has no other structure of this formula, so none was compared.", "r²SCAN puts grey tin, the reference for Sn, about 0.1 eV per atom too far below white tin, the metal (against the real difference in Mehl et al., arXiv:2010.07168). So a metal's formation energy can be about 0.1 eV too high for each Sn atom, as our fit to measured intermetallics also finds, with a wide scatter. That changes its energy above the hull only where elemental Sn is a competing phase."], "values": {"formation_energy_eV_per_atom": -0.654, "energy_above_hull_meV_per_atom": 17, "cohesive_energy_eV_per_atom": 4.15, "band_gap_eV": 0.0, "states_at_fermi_level_per_eV_per_atom": 0.34, "unenhanced_sommerfeld_coefficient_mJ_per_K2_per_mol_of_atoms": 0.8, "density_g_per_cm3": 6.74, "volume_Å3_per_atom": 29.04, "magnetic_order": "none", "formation_energy_with_spin_orbit_eV_per_atom": -0.656, "band_gap_with_spin_orbit_eV": 0.0, "states_at_fermi_level_with_spin_orbit_per_eV_per_atom": 0.35, "dimensions_of_bonding": 3, "is_polar": true, "nearest_neighbours_Å": {"Al–Sn": 2.61, "Sn–Sn": 2.94, "La–Sn": 3.28, "La–Al": 3.47}, "neighbours": {"La1 and La3": "10 Sn at 3.34 to 3.67 Å", "La2": "10 Sn at 3.28 to 3.46 Å", "La4": "4 Al at 3.47 Å and 10 Sn at 3.49 to 4.00 Å", "Al": "5 Sn (1 at 2.61, 2 at 2.75 and 2 at 2.80 Å) and 4 La at 3.47 Å", "Sn1 and Sn8": "4 Sn at 3.23 Å and 4 La at 3.42 to 3.47 Å", "Sn2": "1 Al at 2.61 Å, 2 Sn at 2.95 Å and 6 La (2 at 3.43 and 4 at 3.49 Å)", "Sn3 and Sn7": "2 Sn at 2.94 Å (99° apart) and 6 La at 3.34 to 3.67 Å", "Sn4 and Sn6": "2 Al at 2.75 to 2.80 Å (109 to 112° apart), 4 Sn at 3.22 Å and 4 La at 3.41 to 3.68 Å", "Sn5": "2 Sn at 2.95 Å (99° apart) and 6 La (4 at 3.28 and 2 at 4.00 Å) [4 more Sn at 3.84 to 3.99 Å]"}, "lowest_mixture_of_other_formulas": [{"formula": "La3Sn7", "space_group": "Cmmm", "share_of_atoms": 0.769, "formation_energy_eV_per_atom": -0.666, "structure_is_from": "the Materials Project"}, {"formula": "LaAlSn", "space_group": "I4_1md", "share_of_atoms": 0.231, "formation_energy_eV_per_atom": -0.687, "structure_is_by_analogy": true}], "energy_above_that_mixture_meV_per_atom": 17}, "structure": {"cell": {"a": 4.483, "b": 4.635, "c": 18.165}, "sites": [["La", "1a", 0, 0, 0], ["La", "1b", 0, 0.5, 0.4884], ["La", "1c", 0.5, 0, 0.2048], ["La", "1d", 0.5, 0.5, 0.7012], ["Al", "1a", 0, 0, 0.7711], ["Sn", "1a", 0, 0, 0.3503], ["Sn", "1a", 0, 0, 0.6275], ["Sn", "1b", 0, 0.5, 0.1569], ["Sn", "1b", 0, 0.5, 0.8574], ["Sn", "1c", 0.5, 0, 0.5217], ["Sn", "1c", 0.5, 0, 0.8585], ["Sn", "1d", 0.5, 0.5, 0.0522], ["Sn", "1d", 0.5, 0.5, 0.3432]], "relaxed_in": "r²SCAN", "before_relaxation": {"source": "a calculated one from the Alexandria database", "space_group": "Pmm2", "cell": {"a": 4.499, "b": 4.652, "c": 17.937}, "sites": [["La", "1a", 0, 0, 0], ["La", "1b", 0, 0.5, 0.484], ["La", "1c", 0.5, 0, 0.1985], ["La", "1d", 0.5, 0.5, 0.6963], ["Al", "1a", 0, 0, 0.7662], ["Sn", "1a", 0, 0, 0.3441], ["Sn", "1a", 0, 0, 0.6202], ["Sn", "1b", 0, 0.5, 0.1576], ["Sn", "1b", 0, 0.5, 0.8565], ["Sn", "1c", 0.5, 0, 0.5077], ["Sn", "1c", 0.5, 0, 0.8577], ["Sn", "1d", 0.5, 0.5, 0.0471], ["Sn", "1d", 0.5, 0.5, 0.3379]]}}, "notes_on_the_results": {"notes": ["No lower state came from starting with parallel spins."]}, "run_times": {"relaxation_and_ground_state": ["The learned potential PET-MAD, first guess at the structure, which DFT may not use (13 atoms): 11 s on 4 vCPUs (AMD EPYC).", "r²SCAN single point, 4 runs (13 atoms): from 17 s (80 k-points, light settings) to 33 s (80 k-points, spin-polarised, light settings) on 4 vCPUs (AMD EPYC), summing to 1.9 min.", "r²SCAN single point (13 atoms, 224 k-points): 19 s on 16 vCPUs (AMD EPYC).", "r²SCAN relaxation (13 atoms, 98 k-points, 6 steps): 26 s on 16 vCPUs (AMD EPYC).", "r²SCAN single point with band energies (13 atoms, 140 k-points, bands at 138 k-points): 53 s on 16 vCPUs (AMD EPYC).", "r²SCAN single point with density of states (13 atoms, 50 k-points, 400-point k-mesh for the density of states): 17 s on 16 vCPUs (AMD EPYC).", "r²SCAN+SOC single point with density of states (13 atoms, 50 k-points, 400-point k-mesh for the density of states): 69 s on 16 vCPUs (AMD EPYC).", "Together these used 57 vCPU-minutes."]}}